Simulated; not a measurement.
{"property": "XPS core-level shifts at a defect", "host": "α-Al₂O₃", "formula": "Al2O3", "space_group": "R-3c", "defect": "Cu on a site of Al", "symbol": "Cu_Al(-2)", "charge": -2, "series": ["Core-level shifts of the host's atoms around a guest on a site of Al in α-Al₂O₃"], "method": "Every value is calculated by DFT, and not measured, in the plane-wave PAW program VASP 6.6.1. The cell has 190 sites, on a lattice from r²SCAN in our DFT code, with one mean-value k-point, a cutoff of 410 eV, a finer grid for the density than usual and the PAW files Al_GW, Cu and O. The start is the lowest state of this charge in an earlier search of many sites, shapes and spins, in r²SCAN and HSE06. Its relaxation is in the meta-GGA r²SCAN, as a closed shell. That state's bonds, charges and core levels are used to choose at most three atoms, within 5.5 Å of the defect. On that structure, r²SCAN, the screened hybrid HSE06 and the GGA PBEsol give each one's binding energy as the difference of two total energies (ΔSCF), without and with a whole core hole. Its electron leaves the cell, the valence electrons relax, and the atoms and the other core electrons are held. The hole has no spin, and there is no spin–orbit coupling. Such an energy holds a constant of the PAW file, so only its shift is given, from a reference in the same supercell. Our own code aligns each cell with the perfect one by its far atoms' core levels, and takes out the potential of a charged defect's images, as Kumagai and Oba's point charges (Phys. Rev. B 89, 195205) in the crystal's calculated static permittivity. Bader charges are from critic2, with the smooth valence density summed in the whole density's basins, so they can differ from all-electron ones. The warm-ups start from neutral atoms' density, which in a charged cell draws a harmless warning from VASP's mixer (BRMIX).", "definitions": "A positive shift is to a higher binding energy. It's that between two peaks of one sample, with one Fermi level, in the limit of few defects. A defect that moves the Fermi level also moves all the peaks together, which isn't counted. A charged defect's own potential is counted, with no screening by free carriers or by a nearby defect of the other sign. The initial-state part is from the Kohn–Sham core level in the ground state, and the screening part is the rest, which is negative where the electrons screen the hole better than at the reference. The final state is the one that an SCF with a closed shell reached, and there are no satellites, widths or intensities. Few atoms lie beside a dilute defect, so a shift doesn't show that its peak could be seen. A small v is a vacancy.", "lab_check": "This method missed its lab check, whose mark was a mean miss of 25%. On 36 shifts of a host's atom with one or two known bonds changed, r²SCAN's mean miss was 0.63 eV, or 56% of the measured shifts' mean size (59% in HSE06 and 52% in PBEsol). Of the 34 that were measured at 0.3 eV or more, it gave 33 the right sign and 1 almost no shift, but it gave the smaller shift of Si–H in silicon the wrong sign. All are lines of O, C, Si, Ge or As, so no metal's line was checked, and none was measured at a lone defect in a bulk crystal. They are of the same bond at a surface, at an interface or in a film, where its strain, screening and charge differ. Our shift was too large in 13 of the 14 where our defect was charged (mostly O–H), and too small in 15 of the 22 where it was neutral. On 6 shifts between two forms of a guest, mostly in heavily doped or implanted samples, r²SCAN's mean miss was 2.55 eV (89%), with every sign right. Most of that miss is from two shifts in SiO₂ between forms of opposite charge, which it made about 2.5 times too large.", "known_error": "In our tests in r²SCAN, a cell about twice as large moved 35 shifts at 16 charged defects by a mean 0.02 eV (1.5% of their mean size) and at most 0.08, and 12 shifts at 6 neutral ones by a mean 0.04 eV (6%) and at most 0.15, at a deep defect in silicon. A cutoff of 600 eV with harder PAW files for the light elements moved 20 shifts by a mean 0.01 eV (0.7%). Like atoms' core levels in the perfect cells differ by up to 0.04 eV, and mostly by under 0.01, so a shift of under 0.1 eV means little. Searching 47 defects again, with three times the random moves, found a state that was over 0.1 eV lower at 5 of their 154 stable charges (3%), all in oxides.", "notes": ["Cu's own line isn't given, as this defect is the reference for Cu's other forms in this crystal.", "In our tests on a few gas molecules, the frozen core of this PAW file for Al put two Al 2p shifts a mean 0.15 eV (12%) off all-electron ΔSCF's in PySCF."], "lines": [{"line": "O 1s", "atom": "O3", "which": "the O whose bonds the defect changes most, or one of several such, which is on or near a site of its own, 1.9 Å from the nearest part of the defect", "neighbours_in_r²SCAN": "3 Al at 1.78 to 1.87 Å and 1 Cu at 1.93 Å", "Bader_charge_in_r²SCAN_e": -1.61, "against": "the line of O in the perfect crystal", "shift_eV": {"r²SCAN": -1.4, "HSE06": -1.39, "PBEsol": -1.31}, "agreement_between_methods": "The three methods agree on the sign. They span 0.09 eV, or 7% of their mean size.", "parts_in_r²SCAN_eV": {"initial_state": -1.36, "screening": -0.04}, "alignment_and_images_included_in_r²SCAN_eV": -0.67, "reference_sites_in_r²SCAN": [{"neighbours": "4 Al at 1.86 to 1.97 Å", "Bader_charge_e": -1.68}]}, {"line": "O 1s", "atom": "O5", "which": "of the O at and around the defect, the one with the largest initial-state shift, which is on or near a site of its own, 2.5 Å from the nearest part of the defect", "neighbours_in_r²SCAN": "3 Al at 1.78 to 1.86 Å", "Bader_charge_in_r²SCAN_e": -1.66, "against": "the line of O in the perfect crystal", "shift_eV": {"r²SCAN": -1.73, "HSE06": -1.73, "PBEsol": -1.69}, "agreement_between_methods": "The three methods agree on the sign. They span 0.04 eV, or 2% of their mean size.", "parts_in_r²SCAN_eV": {"initial_state": -1.75, "screening": 0.02}, "alignment_and_images_included_in_r²SCAN_eV": -0.67, "reference_sites_in_r²SCAN": [{"neighbours": "4 Al at 1.86 to 1.97 Å", "Bader_charge_e": -1.68}]}, {"line": "Al 2p", "atom": "Al17", "which": "of the Al at and around the defect, the one with the largest initial-state shift, which is on or near a site of its own, 3.0 Å from the nearest part of the defect", "neighbours_in_r²SCAN": "6 O at 1.86 to 1.96 Å", "Bader_charge_in_r²SCAN_e": 2.53, "against": "the line of Al in the perfect crystal", "shift_eV": {"r²SCAN": -1.28, "HSE06": -1.28, "PBEsol": -1.24}, "agreement_between_methods": "The three methods agree on the sign. They span 0.04 eV, or 3% of their mean size.", "parts_in_r²SCAN_eV": {"initial_state": -1.3, "screening": 0.02}, "alignment_and_images_included_in_r²SCAN_eV": -0.65, "reference_sites_in_r²SCAN": [{"neighbours": "6 O at 1.86 to 1.97 Å", "Bader_charge_e": 2.52}]}], "structure_in_r²SCAN": {"shape": "One Cu lies 0.54 Å from a 6-fold site of Al, with 3 O at 1.93 Å.", "largest_force_eV_per_Å": 0.02, "triplet_above_the_closed_shell_at_this_structure_and_k_point_eV": 4.69, "nearest_and_most_shifted_atoms": {"columns": "atom, x, y and z (Å from the defect's middle), Bader charge (e), and initial-state shift (eV; Al 2p and O 1s) from its own site in the perfect crystal, or for one of the defect's own atoms from its reference", "rows": ["Cu1 0.000 0.000 0.000 +0.68 –", "O2 0.833 1.708 0.337 -1.61 -1.36", "O3 -1.895 -0.135 0.336 -1.61 -1.36", "O4 1.064 -1.575 0.337 -1.61 -1.36", "O5 -0.765 1.348 -1.985 -1.66 -1.75", "O6 1.551 -0.013 -1.985 -1.66 -1.75", "O7 -0.786 -1.337 -1.985 -1.66 -1.75", "Al8 -0.005 2.656 -1.035 +2.52 -0.97", "Al9 2.304 -1.325 -1.035 +2.52 -0.97", "Al10 -2.299 -1.333 -1.035 +2.52 -0.97", "O11 -0.924 1.385 2.461 -1.69 -0.63", "O12 -0.738 -1.493 2.461 -1.69 -0.63", "O13 1.662 0.107 2.461 -1.69 -0.63", "Al14 -2.389 1.381 1.133 +2.52 -0.82", "Al15 2.392 1.377 1.134 +2.52 -0.82", "Al16 -0.002 -2.761 1.133 +2.52 -0.82", "Al17 0.000 -0.001 -3.018 +2.53 -1.30", "O18 0.726 4.099 0.309 -1.68 -0.98"]}, "primitive_cell_Å": ["-4.7596 0.0000 0.0000", "2.3798 -4.1219 0.0000", "-2.3798 1.3740 4.3321"], "supercell_matrix": [[-2, -3, -1], [0, 2, -1], [3, 0, -1]], "nearest_image_Å": 12.7}, "run_times": ["r²SCAN relaxation in VASP, with core levels and a triplet's single point (190 atoms): 979 s on 16 vCPUs (AMD EPYC).", "r²SCAN relaxation of the perfect cell in VASP, with core levels (190 atoms): 185 s on 16 vCPUs (Intel Xeon).", "r²SCAN single point in VASP, and its Bader charges in critic2, 2 runs (190 atoms): 337 to 443 s each on 16 vCPUs (AMD EPYC).", "r²SCAN single points without a core hole and with each, in VASP, from a semilocal warm-up, 3 runs (190 atoms): 408 to 604 s each on 16 vCPUs (AMD EPYC, Intel Xeon).", "HSE06 single point without a core hole, in VASP, from a semilocal warm-up, 2 runs (190 atoms): 898 to 1,118 s each on 16 vCPUs (AMD EPYC, Intel Xeon).", "HSE06 single point with a core hole, in VASP, from a semilocal warm-up, 5 runs (190 atoms): 879 to 1,234 s each on 16 vCPUs (AMD EPYC, Intel Xeon).", "PBEsol single points without a core hole and with each, in VASP, from a semilocal warm-up, 3 runs (190 atoms): 172 to 451 s each on 16 vCPUs (AMD EPYC, Intel Xeon).", "PBEsol single point without a core hole, in VASP, from a semilocal warm-up (190 atoms): 137 s on 16 vCPUs (AMD EPYC)."]}